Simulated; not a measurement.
{"material": "amorphous B₀.₈Hf₀.₂O₁.₃₇N₀.₁₅ on GaN", "family": "amorphous insulators on GaN and silicon carbide", "design": {"channel": "GaN", "host": "B", "guest": "Hf", "share": 0.2, "nitrogen": 0.1}, "what": "band alignment of amorphous B₀.₈Hf₀.₂O₁.₃₇N₀.₁₅ on GaN(0001)", "method": "The line-up is the mean of 10 stacks in r²SCAN, and the insulator's edges are the median of 6 vibrating cells in dielectric-dependent PBE0. All were quenched with the learned potential PET-MAD. The channel's edges are HSE06's, with spin–orbit coupling. The code is our DFT code, but for the channel's lattice and spin–orbit shift and the permittivity, which are VASP's. The interfaces are abrupt, with no interlayer. A stack has a gap if r²SCAN gives it over 0.3 eV at its one k-point. The others are averaged in, and the barriers are unsound if they are the majority. The optical permittivity is from r²SCAN in VASP.", "check_against_measurements": {"summary": "Barriers for holes were compared with 18 photoemission values from three groups, mostly of simple oxides on GaN. A change of insulator within one group's values was 0.63 eV off, against 1.03 eV for predicting no change, but among the metal oxides alone it was hardly better than predicting no change. Barriers for electrons failed the same check (1.6 eV off, no better than no change), and oxynitrides, the interface's own dipole and the other properties are unchecked.", "properties": {"barrier for holes": {"bar": "missed, with an error in a change of 0.63 eV, where 0.5 was allowed and predicting no change gives 1.03", "least_change_taken_as_resolved": "0.65 eV"}}, "failed": {"barrier for electrons": "an error in a change of 1.63 eV, against a bar of 0.50 and 1.60 for predicting no change"}}, "known_limit": "Against 12 measured cases on GaN and SiC, ten of this method's conduction edges were within about 0.8 eV, as often high as low. MgO's was about 3 eV too low, and that of an oxide of Al and Ti 1.5 eV too high. So a change in the barrier for electrons between insulators was no better than predicting none.", "caveats": ["By our own rule, a cell is partly crystallised if its cations' strongest Bragg peak is over half a perfect crystal's. Glassy ones have 0.15 to 0.4 of it, and some lie between.", "The hybrid's gaps of these glasses can miss those of real films by about 2 eV either way. Silica's is 9.9 eV against a measured 8.9 (Afanas'ev and Stesmans, 2000), and MgO's barriers on GaN are 2.3 eV for holes and 0.1 for electrons, against a measured 1.2 and 2.8 (Supardan and colleagues, 2019)."], "percent_of_stacks_with_a_gap": 100.0, "channel_gap_ev": 3.154, "values": {"electron_barrier_ev": 3.577, "hole_barrier_ev": 1.259, "insulator_gap_ev": 7.99, "density_g_cm3": 3.399, "optical_permittivity": 2.592}, "standard_errors_of_sampling": {"electron_barrier_ev": 0.135, "hole_barrier_ev": 0.137, "insulator_gap_ev": 0.155, "density_g_cm3": 0.042, "optical_permittivity": 0.039}, "partly_crystallised_but_counted_with_the_rest": {"stacks": "0 of 10", "cells_of_the_glass": "0 of 6"}, "definitions": "The barrier for holes is the channel's valence edge less the insulator's, and that for electrons is the insulator's conduction edge less the channel's. By our own rule, the glass's valence edge passes over one filled level for every 20 anions, which in oxides usually puts it 0.2 to 0.7 eV under the highest, and with nitrogen can put it further. Its conduction edge passes over up to as many empty levels that are spread over fewer than ten atoms.", "run_times": ["r²SCAN and HSE06 on the channel's crystal in our DFT code (4 atoms): 11 s on 16 vCPUs (Intel Xeon).", "melt, quench and vibrations of the glass with PET-MAD, 6 runs (126 atoms): 2,631 to 3,437 s each on 4 vCPUs (AMD EPYC).", "r²SCAN relaxation of the glass in our DFT code, 6 runs (126 atoms): 269 to 983 s each on 16 vCPUs (AMD EPYC, Intel Xeon).", "levels of the glass in our DFT code, once with HSE06 and twice with dielectric-dependent PBE0, 6 runs (126 atoms): 377 to 813 s each on 16 vCPUs (AMD EPYC, Intel Xeon).", "melt and quench of the insulator on the channel with PET-MAD, 10 runs (303 atoms): 735 to 3,627 s each on 16 vCPUs (AMD EPYC, Intel Xeon).", "r²SCAN relaxation of the stack in our DFT code, 10 runs (393 atoms): 541 to 1,406 s each on 16 vCPUs (AMD EPYC, Intel Xeon)."]}